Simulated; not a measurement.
{"formula": "Sb5O7I", "space_group": "P2_1/c", "property": "relaxed structure and ground state", "method": {"name": "PBE+D3", "program": "dft", "in_general": "The crystal is relaxed with density functional theory in a plane-wave PAW code, using PBE+D3, with spin. That is PBE, a GGA functional, with the D3(BJ) correction for dispersion forces. DFT starts from a learned potential's guess (PET-MAD or PET-OMat) where that lies near the starting structure, and from the starting structure too where the guess goes far. A few collinear magnetic orders are tried wherever a moment survives, and the relaxation keeps the starting symmetry unless such an order lowers it. All this is at 0 K, for perfectly ordered crystals, without zero-point energy, spin–orbit coupling or a Hubbard U.", "caveats": ["Spin–orbit coupling, which is left out, may narrow this gap. In our tests on 207 iodides, pooled over methods from PBE and r²SCAN to hybrids and G₀W₀, it took 0.2 eV off the gap in the median, and up to 0.5."]}, "structure": {"cell": {"a": 6.78, "b": 12.593, "c": 13.434, "beta": 121.36}, "sites": [["Sb", "4e", 0.0425, 0.2367, 0.0997], ["Sb", "4e", 0.3309, 0.2393, 0.434], ["Sb", "4e", 0.3268, 0.5466, 0.081], ["Sb", "4e", 0.3239, 0.5421, 0.5671], ["Sb", "4e", 0.3365, 0.7445, 0.253], ["O", "4e", 0.0064, 0.6068, 0.4951], ["O", "4e", 0.1006, 0.6709, 0.0429], ["O", "4e", 0.3411, 0.2466, 0.5893], ["O", "4e", 0.3846, 0.6707, 0.4919], ["O", "4e", 0.4429, 0.6229, 0.7151], ["O", "4e", 0.4733, 0.6118, -0.0012], ["O", "4e", 0.4718, 0.1416, 0.2791], ["I", "4e", 0.0455, 0.0052, 0.7435]], "relaxed_in": "PBE+D3", "starting_structure": "a measured one from the Crystallography Open Database", "before_relaxation": {"space_group": "P2_1/c", "cell": {"a": 6.772, "b": 12.726, "c": 13.392, "beta": 120.1}, "sites": [["Sb", "4e", 0.0404, 0.2379, 0.0939], ["Sb", "4e", 0.3243, 0.2419, 0.4316], ["Sb", "4e", 0.3278, 0.5523, 0.0819], ["Sb", "4e", 0.3326, 0.5504, 0.5758], ["Sb", "4e", 0.3494, 0.7447, 0.2619], ["O", "4e", 0.0258, 0.6164, 0.5074], ["O", "4e", 0.0916, 0.6661, 0.0389], ["O", "4e", 0.3351, 0.2486, 0.5853], ["O", "4e", 0.4076, 0.6659, 0.4989], ["O", "4e", 0.4617, 0.6346, 0.7175], ["O", "4e", 0.4736, 0.62, 0.0048], ["O", "4e", 0.4847, 0.141, 0.2787], ["I", "4e", 0.0305, 0.0048, 0.746]]}}, "values": {"volume_Å3_per_atom": 18.83, "density_g_per_cm3": 5.75, "formation_energy_eV_per_atom": -1.222, "band_gap_eV": 2.5, "least_direct_gap_eV": 2.5, "magnetic_order": "none"}, "measured": ["Measured at an unlisted temperature: a = 6.772 Å, b = 12.726 Å, c = 13.392 Å and β = 120.10° (Krämer, Acta Crystallographica B 31, 234, 1975; COD 2106366). The relaxed volume is 1.9% smaller. In the measured cell, the relaxed fractional coordinates put every atom within 0.20 Å of its measured place."], "notes_on_the_results": {"notes": ["Relaxed Sb₅O₇I: space group P2_1/c, 52 atoms in the primitive cell, 18.83 Å³ per atom, 5.75 g/cm³", "Neighbours: Sb1 has 5 O (3 at 1.99 to 2.11 and 2 at 2.62 to 2.90 Å) [SbO₃ trigonal pyramid]. Sb2 has 3 O (1 at 1.98, 1 at 2.00 and 1 at 2.05 Å) [SbO₃ trigonal pyramid]. Sb3 has 3 O (1 at 2.01, 1 at 2.04 and 1 at 2.06 Å), 3 Sb (1 at 3.38, 1 at 3.44 and 1 at 3.64 Å) and 1 I at 3.63 Å [SbO₃I, all to one side, with angles of 74 to 166°; 4 more O at 2.91 to 3.69 Å]. Sb4 has 4 O (3 at 1.99 to 2.06 and 1 at 2.70 Å) [SbO₃ trigonal pyramid]. Sb5 has 4 O (3 at 1.99 to 2.11 and 1 at 2.59 Å), 4 Sb (1 at 3.38, 2 at 3.60 and 1 at 3.64 Å) and 1 I at 3.68 Å [3 more O at 3.19 to 3.53 Å]. O1, O2 and O4 have 3 Sb (2 at 1.99 to 2.06 and 1 at 2.59 to 2.70 Å, the nearest two 115 to 127° apart). O3 has 3 Sb (1 at 2.05 and 2 at 2.11 Å). O5 and O6 have 2 Sb at 1.98 to 2.01 Å (119 to 132° apart). O7 has 4 Sb (2 at 2.03 to 2.04 and 2 at 2.90 to 2.97 Å, the nearest two 112° apart). I has 4 O at 3.54 to 3.66 Å and 6 Sb at 3.63 to 3.78 Å.", "The strongest bonds, judged by their lengths, form layers, and the shortest contact between those is O–O at 2.70 Å.", "Formation energy: −1.222 eV per atom, from rhombohedral Sb (space group R-3m), O₂ molecules and solid I₂ (space group Cmce).", "Magnetism: no moments survive from a start with parallel spins.", "Band gap (PBE+D3): 2.50 eV, direct, at Γ. The valence bands are as high at a point near k = (0.02, 0, −0.37), to within 0.01 eV. Spin–orbit coupling, which is left out, may narrow this gap. In our tests on 207 iodides, pooled over methods from PBE and r²SCAN to hybrids and G₀W₀, it took 0.2 eV off the gap in the median, and up to 0.5. Here k is in the reciprocal axes of the conventional cell."]}, "run_times": {"this_calculation": ["The learned potential PET-MAD, first guess at the structure, which DFT may not use (52 atoms): 21 s on 4 vCPUs (AMD EPYC).", "PBE+D3 single point (52 atoms, 12 k-points, spin-polarised): 49 s on 16 vCPUs (AMD EPYC).", "PBE+D3 relaxation, 2 runs (52 atoms): 35 s (54 k-points, 2 steps) and 50 s (12 k-points, 11 steps) on 16 vCPUs (AMD EPYC).", "PBE+D3 single point with band energies, 3 runs (52 atoms, 12 k-points): from 15 s (bands at 10 k-points) to 44 s (bands at 53 k-points) on 16 vCPUs, summing to 78 s.", "s-dftd3, D3 dispersion energies at several volumes (52 atoms): 1 s on 4 vCPUs (AMD EPYC).", "Together these used 58 vCPU-minutes."]}}